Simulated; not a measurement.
{"formula": "Ca5Si2O8(CO3)", "space_group": "P2_1/c", "property": "point defect", "of": {"defect": "Li on Ca's site", "site": ["Ca", "4e", 0.3262, 0.0082, 0.1333]}, "method": {"name": "HSE06 supercell at one k-point, with the atoms held where r²SCAN left them after a search in PBEsol, and corrected for its size", "program": "VASP 6.6.1, with our DFT code for the band gap and the permittivities, and pydefect 0.10.1 for the correction", "known_error": "Only two deep acceptors' levels were checked, which were 0.06 and 0.13 eV deeper than measured; it binds localised holes less deeply than our study in r²SCAN, by up to 2 eV in the widest gaps."}, "notes": ["Only the nearest neighbours are listed, so longer bonds may be left out.", "The remaining notes are on the crystal's structure and ground state.", "The gap in r²SCAN is typically 20 to 30% too narrow, by our tests."], "caution": "Some of these results are doubtful; see the notes after them.", "structure": {"cell": {"a": 14.145, "b": 6.687, "c": 10.456, "beta": 101.35}, "sites": [["Ca", "4e", 0.0445, 0.0608, 0.2602], ["Ca", "4e", 0.111, 0.7418, 0.0323], ["Ca", "4e", 0.3262, 0.0082, 0.1333], ["Ca", "4e", 0.3308, 0.0086, 0.5458], ["Ca", "4e", 0.4264, 0.6599, 0.3595], ["Si", "4e", 0.1044, 0.2497, 0.0266], ["Si", "4e", 0.4434, 0.223, 0.3666], ["C", "4e", 0.2196, 0.6994, 0.3114], ["O", "4e", 0.0305, 0.1617, 0.8991], ["O", "4e", 0.0337, 0.1523, 0.6162], ["O", "4e", 0.1288, 0.7181, 0.2924], ["O", "4e", 0.1653, 0.0686, 0.1095], ["O", "4e", 0.17, 0.0766, 0.4769], ["O", "4e", 0.2638, 0.6974, 0.2141], ["O", "4e", 0.2703, 0.688, 0.4289], ["O", "4e", 0.3887, 0.1667, 0.7349], ["O", "4e", 0.4031, 0.505, 0.8607], ["O", "4e", 0.418, 0.1641, 0.9948], ["O", "4e", 0.4406, 0.7415, 0.1265]], "relaxed_in": "r²SCAN", "starting_structure": "a measured one from the Crystallography Open Database"}, "values": {"host_band_gap_eV": 6.39, "stable_charges": [0, -1], "further_charges_may_be_stable": true, "transition_levels": [{"charges": "0/-1", "above_valence_band_eV": null, "below_conduction_band_eV": null}]}, "ground_state": {"method": "r²SCAN", "program": "our DFT code", "energy_above_hull_meV_per_atom": 0, "magnetic_order": "none"}, "notes_on_the_results": {"notes": ["Charges from +1 to −1 were calculated, in a supercell of 152 atoms whose images lie 12.4 Å apart. There, at one mean-value k-point, away from Γ, VASP relaxed twelve defect structures with PBEsol, and then, with r²SCAN, the best at each charge that the defect held. A relaxation stops, often at its first step in the second functional, once it is predicted to gain under 4 meV more in the first or 8 meV in the second, and that gain is counted. One that runs out of steps may have up to 50 meV left. The size correction (after Kumagai and Oba) uses a static permittivity of 8.6 to 11.8 by axis. Of three sites it is on the one that is lowest at a charge of −1, by 0.47 and 0.61 eV in PBEsol. Its other charges were started only there, and on another site its levels may differ. Of the five sites that Ca has, only three were calculated.", "VASP then ran HSE06 on two of the defect's structures and on the perfect cell, with the atoms held. Those are the states that were stable in r²SCAN or might become so, and the hybrid hasn't tested any other charge. The valence-band top is the perfect cell's highest level, moved by r²SCAN's step from its k-point to the true top, and the gap of 6.4 eV is HSE06's by our DFT code.", "As the Fermi level rises through the gap, the defect's charge goes from 0 to −1. (0/−1) isn't settled: at a charge of 0, the study in r²SCAN, with self-interaction taken out, traps its hole, and the hybrid binds it less than that study does, and by under 0.6 eV if at all, on a structure from that study. It isn't known whether the defect can turn positive.", "Counting from the valence-band top, the study from r²SCAN's energies, in the same gap, has (0/−1) at 1.15 eV. That study's energy at a charge of 0 isn't plain r²SCAN's, whose self-interaction tends to spread a carrier. The trapped hole's energy is taken from its orbital, as calculated in the same structure without that carrier.", "At a charge of −1, it has 3 O at 1.90 to 2.10 Å, where Ca had 7 O at 2.28 to 2.50 Å (of which 4 O are now 2.81 to 3.09 Å away), and lies 0.7 Å off the site.", "With self-interaction taken out, the study in r²SCAN traps a hole 1.15 eV from the valence-band top, at a charge of 0. Methods can differ by half an eV or more on such a carrier, even on one structure.", "These further numbers aren't settled. A state at a charge of 0 isn't counted, since a carrier is bound less than in r²SCAN with its self-interaction taken out. If it is counted, then by HSE06's own states, at 0 and −1, (0/−1) lies 0.32 eV above the valence-band top.", "No starting structure put a second hole into the first one's distortion, so a state with two may lie lower than any here, which would deepen its level or add one.", "HSE06 often makes so wide a gap too narrow, by a few tenths of an eV or, in the widest, by over 2 eV, so levels may lie further from one edge or both than is given, and one just inside the true gap may be missed."]}, "run_times": {"this_property": ["Our DFT code, r²SCAN single point (76 atoms, 12 k-points): 11 s on 16 vCPUs (AMD EPYC).", "Our DFT code, HSE06 single point with band energies (76 atoms, 9 k-points, bands at 1 k-point): 6.3 min on 32 vCPUs (AMD EPYC).", "Our DFT code, r²SCAN single point with band energies (76 atoms, 30 k-points, bands at 4 k-points): 28 s on 16 vCPUs (AMD EPYC).", "Our DFT code, r²SCAN DFPT Γ-point phonons, permittivity and Born charges with their ground state (76 atoms, 12 k-points, further k-points of its own for the field's response): 6.1 min on 16 vCPUs (AMD EPYC).", "pydefect, finite-size charge corrections, 22 runs: 2 to 6 s each on 4 vCPUs, summing to 71 s.", "Its runs, timed or not, include those on the perfect crystal, and the semilocal search for the defect's structures."]}}